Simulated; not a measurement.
{"formula": "NiPt2", "space_group": "Immm", "property": "magnetic ground state among collinear orders", "method": {"name": "r²SCAN", "program": "dft", "known_error": "On metals of V to Ni other than oxides and halides in our tests, it told rightly whether a magnet has a net moment or is an antiferromagnet in 82 of 96, made strong magnets' net moments 14% too large on average, and gave moments to 13 of 22 that have no magnetic order. Its competing phases and elements may have used any of our builds. Put on one zero, their energies agreed within 0.13 meV per atom in nine of ten, but about one magnetic run in fifty ended in another state."}, "notes": ["The moments are spins alone, and a site's is that within a sphere whose radius is about 0.4 of its atom's shortest bond.", "The values with spin–orbit coupling rest on a further run, with no atom moved and the spins started along c. All the others leave it out.", "Moments that are too large can reverse the polarisation's sign, as they do in iron.", "In our tests r²SCAN made most magnetic metals' net moments too large, a few by over half. A weak moment can be several times too large, and even a large one may not be real."], "caution": "Some of these results are doubtful; see the notes after them.", "structure": {"cell": {"a": 2.729, "b": 3.715, "c": 8.269}, "sites": [["Ni", "2a", 0, 0, 0], ["Pt", "4i", 0, 0, 0.3398]], "relaxed_in": "r²SCAN", "starting_structure": "a calculated one from the Alexandria database"}, "values": {"magnetic_order": "ferromagnetic", "kind_of_order_is_decided_in_this_method": true, "net_moment_μB_per_formula_unit": 1.73, "magnetisation_T": 0.48, "site_moments_μB": {"Ni": 1.0, "Pt": 0.41}, "spin_polarisation_at_fermi_level_percent": -52, "with_spin_orbit": {"sizes_of_spin_moments_μB": {"Ni": 0.95, "Pt": 0.37}, "net_spin_moment_μB_per_formula_unit": 1.6}, "without_it_on_the_same_k_points": {"sizes_of_spin_moments_μB": {"Ni": 0.98, "Pt": 0.4}, "net_spin_moment_μB_per_formula_unit": 1.68}, "list_of_orders": [{"order": "parallel spins", "energy_meV_per_magnetic_atom": 0}, {"order": "spins opposed in none of the Ni–Ni pairs at 2.73 Å, half of the Pt–Pt pairs at 2.74 Å and none of the Ni–Ni pairs at 3.71 Å (0.2 μB on Pt)", "energy_meV_per_magnetic_atom": 37}, {"order": "spins opposed in none of the Ni–Ni pairs at 2.73 Å, all of the Pt–Pt pairs at 2.74 Å and none of the Ni–Ni pairs at 3.71 Å (0.2 μB on Pt)", "energy_meV_per_magnetic_atom": 44}]}, "ground_state": {"method": "r²SCAN", "program": "dft", "energy_above_hull_meV_per_atom": 55}, "notes_on_the_results": {"notes": ["By their coarse meshes of k-points, the list's energies can be several meV off.", "The polarisation is averaged over about 0.1 eV, and is negative since it favours the minority spin.", "The crystal lies 55 meV per atom above another structure of this formula, one from Alexandria in space group I4/mmm.", "This is the lowest state found from 12 collinear starts. The list's distances and energies, per Ni, are from rougher runs with fewer k-points, on the structure relaxed from parallel spins. With the two compared states relaxed and with the full k-points, the best other state of short period (spins opposed in none of the Ni–Ni pairs at 2.73 Å, all of Pt–Pt at 2.74 Å and none of Ni–Ni at 3.71 Å) lies 42 meV per Ni higher. An order that turns over less often, as with two layers up and two down, or unevenly, as with one spin in four, lies closer to parallel spins, at +33 meV per Ni with the full k-points, but isn't counted as the best other state. The list leaves out further states, from +61 up."]}}